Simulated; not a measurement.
{"formula": "GdPd2Si", "space_group": "Pnma", "property": "plasma frequency and Fermi velocity", "method": {"name": "r²SCAN", "program": "The DFT code and BoltzTraP2 26.3.1", "known_error": "In our tests on 28 metals, its plasma frequencies missed the measured ones by 13% in the median and were mostly too high, most of all in the magnets Fe and FeSn, at 1.7 and 2.6 times the measured."}, "notes": ["BoltzTraP2 interpolated the bands from 882 irreducible k-points. The sums over the Fermi surface are at 300 K, without spin–orbit coupling. The plasma frequency is Drude's, unscreened. All electrons are taken to have one mean free path λ, which isn't calculated. Correlations that make electrons heavier are left out.", "These are the figures of the magnetic order that is given, and can change much with that order.", "The remaining notes are on the crystal's structure and ground state.", "r²SCAN can choose the wrong magnetic order in a metal."], "caution": "The crystal's structure or ground state is in some doubt; see the notes after the results.", "values": {"plasma_frequency_eV": 2.49, "rms_fermi_velocity_1e5_m_per_s": 3.21, "resistivity_times_mean_free_path_1e-16_ohm_m2": 27.7, "lowest_plasma_frequency_eV": 1.84, "highest_plasma_frequency_eV": 3.04, "resistivity_times_mean_free_path_along_best_axis_1e-16_ohm_m2": 19.6, "resistivity_times_mean_free_path_along_worst_axis_1e-16_ohm_m2": 46.0, "spin_polarisation_of_current_percent": 2}, "structure": {"cell": {"a": 7.427, "b": 6.907, "c": 5.554}, "sites": [["Gd", "4c", 0.0312, 0.25, 0.1439], ["Pd", "8d", 0.1752, 0.0519, 0.5939], ["Si", "4c", 0.3766, 0.25, 0.8539]], "relaxed_in": "r²SCAN", "starting_structure": "a calculated one from the Open Quantum Materials Database"}, "ground_state": {"method": "r²SCAN", "program": "dft", "energy_above_hull_meV_per_atom": 0, "magnetic_order": "ferromagnetic", "kind_of_order_is_decided_in_this_method": false}, "notes_on_the_results": {"notes": ["The plasma frequency is 3.04 eV along b, 2.45 along a and 1.84 along c, with a root mean square of 2.49.", "The resistivity times λ is 19.6 × 10⁻¹⁶ Ω m² along b, 28.1 along a and 46.0 along c, with a harmonic mean of 27.7.", "The mean plasma frequency is 1.78 eV for the majority spin and 1.75 eV for the minority spin, which add in squares. In these sums the two spins have 0.26 and 0.15 states per eV and atom, with root-mean-square velocities of 2.88 and 3.70 × 10⁵ m/s. With one relaxation time, the current's spin polarisation is 2%, in favour of the majority spin.", "The remaining notes are on the crystal's structure and ground state.", "The magnetic order is undecided, since the lowest states are too close to rank with confidence."]}, "run_times": {"this_property": ["r²SCAN single point with band energies, 14 runs (16 atoms, 360 k-points, spin-polarised): from 45 s (bands at 60 k-points) to 76 s (bands at 160 k-points) on 16 vCPUs (AMD EPYC), summing to 13 min.", "BoltzTraP2, band interpolation and Boltzmann transport, 4 runs (16 atoms, 12 bands): from 3 s (325 irreducible k-points) to 8 s (882 irreducible k-points) on 4 vCPUs (AMD EPYC), summing to 19 s.", "Together these used 3.5 vCPU-hours."]}}